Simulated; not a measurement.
{"formula": "Na5NpS5", "space_group": "C2/m", "property": "refractive index and optical absorption", "method": {"name": "r²SCAN by independent particles, moved to HSE06's gap, without excitons, local fields, phonons or spin–orbit coupling", "program": "dft", "known_error": "We have no test on magnets, and in our tests on 54 other crystals with direct gaps over 1.2 eV, it missed the refractive index measured below the gap by 3% on average."}, "notes": ["In a magnet one shift for all transitions is crude, and those within an ion's own shell, which colour many such crystals, are missing. With Np, spin–orbit coupling could lower the edge by anything from almost nothing to about 1.2 eV, and no value from this spectrum is corrected for that. If p, d or f levels of Np form a band edge, spin–orbit coupling mixes them, which can brighten a weak or forbidden transition, though not one that parity forbids, and can shrink the spread between polarisations. r²SCAN misplaces the f levels of Np, so the transitions from or to them are unreliable.", "Spin–orbit coupling, which is left out, splits a partly filled f shell, and may change the gap and this spectrum markedly.", "The onsets share the error of HSE06's gap. We have no test on such magnets, and in our tests on four magnetic dioxides of actinides HSE06 missed the measured gap by 0.3 eV on average.", "The remaining notes are on the crystal's structure and ground state.", "A partly filled 5f shell has several states in r²SCAN, and a calculation can end in one that is up to 0.1 eV per atom above the lowest, with another gap and another ranking of the magnetic orders.", "The ground state's moments on neptunium are the spins alone, without the orbital moments that spin–orbit coupling brings. The real moments on neptunium, and their order, may be quite different, or they may vanish.", "r²SCAN puts the filled 5f levels of neptunium too high and the empty ones too low, so the real gap may be much wider than r²SCAN's.", "With spin–orbit coupling a gap in r²SCAN is usually too narrow, so it needn't be nearer the real one than the gap without.", "r²SCAN can choose the wrong magnetic order, or give one to a crystal that really has none."], "structure": {"cell": {"a": 13.022, "b": 5.505, "c": 7.863, "beta": 108.57}, "sites": [["Na", "2a", 0, 0, 0], ["Na", "4i", 0.3091, 0, 0.1786], ["Na", "4i", 0.3202, 0, 0.64], ["Np", "2c", 0, 0, 0.5], ["S", "2d", 0, 0.5, 0.5], ["S", "4i", 0.1418, 0, 0.3329], ["S", "4i", 0.1532, 0, 0.8108]], "relaxed_in": "r²SCAN", "starting_structure": "a calculated one from the Open Quantum Materials Database"}, "values": {"refractive_index_at_long_wavelengths": 2.21, "electronic_permittivity": 4.86, "refractive_index_at_589_nm": 2.76, "refractive_index_at_589_nm_by_polarisation": {"at 24° from a": 2.67, "at 19° from b": 2.72, "at 39° from c": 2.88}, "birefringence_at_long_wavelengths": 0.068, "birefringence_at_589_nm": 0.209, "abbe_number": null, "onset_of_direct_absorption_at_1_per_μm_eV": 1.81, "onset_above_band_gap_eV": 0.06, "onset_of_direct_absorption_at_10_per_μm_eV": 2.3, "direct_absorption_at_589_nm_per_μm": 2.8, "efficiency_of_an_ideal_solar_cell_0.5_μm_thick_by_direct_absorption_percent": 23.4}, "ground_state": {"method": "r²SCAN", "program": "dft", "energy_above_hull_meV_per_atom": 46, "magnetic_order": "antiferromagnetic"}, "notes_on_the_results": {"notes": ["Every transition is moved up by 0.75 eV, which makes the least direct gap 1.75 eV, as in HSE06. That is also its band gap.", "The transition across r²SCAN's least direct gap is forbidden or nearly so: its Kane energy 2|p|²/m is under 0.01 eV. No transition at that point up to 3.0 eV higher has a mean Kane energy of 1 eV.", "Some polarisation reaches 1 per μm at 1.78 eV, and at 2.09 eV all of them do, a spread of 0.31 eV. The first polarisation lies at 18° from b and the last at 48° from a, 64° apart. In between, the strongest absorption falls back to 1.4 per μm, at 1.89 eV.", "Up to 9 eV, the mean ε₂, smoothed by 0.1 eV, has peaks of 3.4 at 2.4 eV, 3.8 at 4.1 eV and 4.0 at 6.1 eV.", "Light of 589 nm lies above the direct gap, so the index there is the real part of a complex one, which we haven't tested and which can change fast with the wavelength. The mean index doesn't rise from 656 nm to 486, where it is 2.48 and 2.34, so it has no Abbe number.", "Sunlight (AM1.5G) offers 21.1 mA/cm² above the band gap of 1.75 eV, of which a film 500 nm thick on a mirror, with no reflection at its front, absorbs 17.6. With only the radiative loss of a perfect absorber with that gap, a film's efficiency would be 23.4%."]}, "run_times": {"this_property": ["HSE06 single point with band energies, 2 runs (22 atoms, 18 k-points, bands at 7 k-points, spin-polarised): 10 to 15 min each on 32 vCPUs (Intel Xeon).", "PBEsol+U single point, 2 runs (22 atoms, 8 k-points, spin-polarised): 32 s to 1.9 min each on 4 vCPUs (Intel Xeon).", "PBEsol+U search for the lowest filling of the orbitals (22 atoms, 8 k-points, spin-polarised, light settings): 3.1 min on 4 vCPUs (Intel Xeon).", "r²SCAN single point with independent-particle optics, 2 runs (22 atoms, 90 k-points, spin-polarised): 5.1 min (1 k-point for the optics, 57 empty bands) and 59 min (122 empty bands, k·p interpolation between the k-points) on 16 vCPUs (Intel Xeon).", "Together these used 31 vCPU-hours."]}}